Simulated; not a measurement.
{"film": "amorphous InGaZnO₄ of low density (4.75 g/cm³)", "defect": "an oxygen vacancy", "method": "Plane-wave PAW DFT in VASP 6.6.1, with the potentials In_d, Ga_d_GW, Zn, O and H, at 450 eV, in a periodic amorphous cell of about 72 metal atoms, made self-consistent at the one k-point (¼, ¼, ¼). Each run begins with a rough one in PBEsol, which in a charged cell gives a BRMIX warning, as it starts from neutral atoms. Every run is a single point at a structure that r²SCAN relaxed in our DFT code, in a cell that a learned potential had quenched. A defect's structure is a minimum from a search about one site. It needn't be the lowest there, nor its charge the stable one. The cell has one defect for about 100 O, and a uniform background cancels any charge. Its O are matched to the perfect film's by the least movement, which also names any vacant site, and a distance from the defect is from the nearest of that site and its H. r²SCAN and LAK are meta-GGAs, and HSE06 is a screened hybrid. A hyperfine coupling, as ESR or ENDOR sees it, is between the cell's one unpaired electron and a nucleus, with the atoms at rest, scalar relativity and no spin–orbit coupling. It has an isotropic (Fermi contact) part and a dipolar one, and its principal values include both. The core's polarisation is included for O, and left out for the metals. The nuclear g-factors are 5.586 for ¹H, −0.758 for ¹⁷O, 1.231 for ¹¹⁵In, 1.344 for ⁶⁹Ga and 0.350 for ⁶⁷Zn, from PySCF's table. An atom's spin is that within its own sphere, so the atoms' spins add up to less than one, and H's small sphere holds only about 37% of a neutral H atom's. The spread is the share of the atoms over which the spin lies, by the participation ratio of their spins' sizes. The pattern's standard deviation is that in field of all the ESR lines together, resolved splittings included, from the couplings of all the cell's In, Ga and H, taken as those isotopes, over all directions, at a g of 2 and in a much greater field. It isn't one line's width, and where one nucleus gives most of it, ESR may see separate lines. In, Ga and Zn count as bonded to O within 2.65, 2.35 and 2.5 Å, and to H within 2.45, 2.2 and 2.25, and H to O within 1.3.", "film's_making": "The film is modelled by 8 cubic, periodic and stoichiometric cells of 168 atoms, with no surface and no hydrogen of their own. A learned potential cooled each from a melt, at 10 K/ps from 1,900 to 700 K, in a swollen box that it then released, which left it less dense, with wider voids. r²SCAN relaxed the cells to zero pressure, though a cube keeps a shear stress of about 1 GPa, and aged them: it put a vacancy (neutral, and +2) or a proton at each O, or a hydride beside each metal atom, relaxed, undid that and relaxed again, and kept any form that was over 0.04 eV lower with no O–O or metal–metal bond. A wider search can still find lower ones. A sputtered or ALD film isn't made so, and its structure may differ.", "known_errors": "Such a form is almost never the stable one, and many sites have none. Of about 2,100, 99% lay over the mean of the two neighbouring charges in HSE06, and a neutral H atom by 1.7 to 3.2 eV. In eight small radicals in r²SCAN, each element's largest principal values were on average within 3% of those of PySCF with all electrons. In another, whose spin lies in a p orbital of O, r²SCAN's isotropic part there was 50% too large, and HSE06's 4%. At a Zn with spin in its d shell, the core's term that is left out can exceed the isotropic coupling. In six defects' cells in r²SCAN, four k-points moved the largest isotropic coupling by at most 3%, though in three the gap closed, so a larger cell, which wasn't tried, might not hold the electron so. LAK's and HSE06's values are at r²SCAN's structure, and would differ at their own. No second code has repeated a film.", "lab_check": "Against the largest principal values at ten nuclei, of interstitial Zn in ZnSe, H in CaF₂, muonium in MgO and the radicals ZnH, GaO and InO, HSE06's median miss was 5%, with eight within 30%, which passes our bars of 15% and three quarters. r²SCAN's was 5%, and LAK's 6%. But the only Ga and In among them, in GaO and InO, were 46 and 68% too small in HSE06, 30 and 44% in r²SCAN, and 10 and 12% in LAK. We found no measured coupling of a vacancy, or in a film.", "series": "Hyperfine couplings: oxygen vacancies in amorphous InGaZnO₄ of low density (4.75 g/cm³)", "cell": {"name": "cell 5, site 116", "atoms_with_no_defect": "In24 Ga24 Zn24 O96", "side_Å": 13.77, "film's_density_g/cm³": 4.75}, "charge": "+1", "metals_about_the_vacant_site_in_the_perfect_film": "In3", "atoms_within_4_Å_of_the_defect_or_described_below,_by_their_numbers_in_this_cell,_xyz_in_Å": "the vacant site: 0.00 0.00 0.00; In 16: -0.41 -0.57 1.69; In 4: -0.47 1.95 -0.24; In 15: 1.11 -0.80 -1.66; O 127: 0.47 1.16 -1.94; O 111: -2.22 -1.18 0.51; O 125: 0.36 -2.45 1.41; O 126: -0.11 2.45 1.77; O 107: 2.88 0.35 -0.91; O 104: -0.52 -2.28 -2.08; Zn 71: -3.13 0.45 -0.22; Zn 56: 0.27 -3.34 -0.37; Zn 60: -2.37 -2.02 -1.29; O 115: -2.44 2.24 -0.69; O 105: 2.00 -2.63 -0.92; O 152: -2.02 0.07 2.90; In 3: 2.26 2.33 -1.61; O 92: 0.90 3.54 -0.46; O 98: 0.46 -0.40 3.66; O 150: -3.14 -0.40 -1.98; O 153: 3.55 -0.84 1.50; In 22: -3.62 -1.10 2.20", "electrons": "one more than O²⁻, OH⁻, H⁻ and H₂ need", "spin's_spread": {"r²SCAN": 0.053, "LAK": 0.051, "HSE06": 0.046}, "atom_with_the_most_spin_in_its_sphere": {"r²SCAN": "In 16", "LAK": "In 16", "HSE06": "In 16"}, "nuclei,_which_are_any_H_and_the_atoms_with_the_most_spin_or_contact_density": [{"nucleus": "¹¹⁵In of atom 16", "neighbours": "O at 2.05, 2.12, 2.16 and 2.24 Å; nearest metal Ga at 2.98 Å", "from_the_defect_Å": 1.83, "in_the_perfect_film": "O at 2.00, 2.08, 2.10, 2.15 and 2.25 Å; nearest metal Ga at 2.95 Å", "moved_from_there_Å": 0.3, "spin_in_s,_p_and_d": {"r²SCAN": "0.078 0.076 0.006", "LAK": "0.082 0.085 0.003", "HSE06": "0.090 0.077 0.007"}, "isotropic_coupling_MHz": {"r²SCAN": 2341, "LAK": 2304, "HSE06": 2495}, "principal_values_MHz": {"r²SCAN": [2260, 2263, 2500], "LAK": [2218, 2221, 2474], "HSE06": [2409, 2412, 2665]}}, {"nucleus": "¹⁷O of atom 127", "neighbours_(and_how_many_O_each_metal_has)": "In at 2.07 Å (5 O), In at 2.09 Å (4 O), In at 2.17 Å (5 O)", "from_the_defect_Å": 2.3, "in_the_perfect_film": "In at 2.08 Å (5 O), In at 2.16 Å (6 O), In at 2.17 Å (5 O)", "moved_from_there_Å": 0.44, "spin_in_s,_p_and_d": {"r²SCAN": "0.005 0.077 0.000", "LAK": "0.005 0.080 0.000", "HSE06": "0.006 0.076 0.000"}, "isotropic_coupling_MHz": {"r²SCAN": -44.6, "LAK": -46.6, "HSE06": -44.0}, "principal_values_MHz": {"r²SCAN": [-29.2, -29.7, -74.9], "LAK": [-32.3, -32.7, -74.9], "HSE06": [-28.1, -28.7, -75.2]}}, {"nucleus": "¹⁷O of atom 126", "neighbours_(and_how_many_O_each_metal_has)": "Ga at 1.94 Å (4 O), In at 2.10 Å (4 O), In at 2.11 Å (5 O)", "from_the_defect_Å": 3.02, "in_the_perfect_film": "Ga at 1.90 Å (4 O), In at 2.08 Å (5 O), In at 2.14 Å (5 O)", "moved_from_there_Å": 0.14, "spin_in_s,_p_and_d": {"r²SCAN": "0.007 0.062 0.000", "LAK": "0.008 0.065 0.000", "HSE06": "0.008 0.061 0.000"}, "isotropic_coupling_MHz": {"r²SCAN": -65.9, "LAK": -69.4, "HSE06": -67.6}, "principal_values_MHz": {"r²SCAN": [-53.6, -54.1, -89.8], "LAK": [-57.7, -58.2, -92.4], "HSE06": [-54.9, -55.6, -92.2]}}, {"nucleus": "¹¹⁵In of atom 4", "neighbours": "O at 2.05, 2.09, 2.10 and 2.11 Å; nearest metal Ga at 2.96 Å", "from_the_defect_Å": 2.01, "in_the_perfect_film": "O at 2.07, 2.09, 2.11, 2.14 and 2.17 Å; nearest metal Ga at 2.96 Å", "moved_from_there_Å": 0.2, "spin_in_s,_p_and_d": {"r²SCAN": "0.017 0.023 0.012", "LAK": "0.015 0.024 0.011", "HSE06": "0.020 0.024 0.012"}, "isotropic_coupling_MHz": {"r²SCAN": 501, "LAK": 452, "HSE06": 541}, "principal_values_MHz": {"r²SCAN": [465, 467, 571], "LAK": [412, 415, 528], "HSE06": [501, 504, 617]}}, {"nucleus": "¹¹⁵In of atom 15", "neighbours": "O at 2.07, 2.16, 2.16, 2.25 and 2.25 Å; nearest metal Ga at 2.97 Å", "from_the_defect_Å": 2.15, "in_the_perfect_film": "O at 2.07, 2.16, 2.20, 2.27, 2.27 and 2.31 Å; nearest metal Ga at 2.99 Å", "moved_from_there_Å": 0.21, "spin_in_s,_p_and_d": {"r²SCAN": "0.005 0.003 0.004", "LAK": "0.003 0.002 0.005", "HSE06": "0.005 0.003 0.004"}, "isotropic_coupling_MHz": {"r²SCAN": 149, "LAK": 80, "HSE06": 145}, "principal_values_MHz": {"r²SCAN": [140, 142, 165], "LAK": [71, 73, 97], "HSE06": [136, 137, 162]}}, {"nucleus": "¹¹⁵In of atom 22", "neighbours": "O at 2.10, 2.15, 2.15, 2.18 and 2.19 Å; nearest metal Zn at 2.92 Å", "from_the_defect_Å": 4.38, "in_the_perfect_film": "O at 2.13, 2.14, 2.16, 2.16 and 2.16 Å; nearest metal Zn at 2.93 Å", "moved_from_there_Å": 0.17, "spin_in_s,_p_and_d": {"r²SCAN": "0.004 0.000 0.001", "LAK": "0.004 0.000 0.001", "HSE06": "0.004 0.000 0.001"}, "isotropic_coupling_MHz": {"r²SCAN": 118, "LAK": 95, "HSE06": 101}, "principal_values_MHz": {"r²SCAN": [117, 117, 120], "LAK": [94, 94, 97], "HSE06": [100, 100, 102]}}], "ESR_pattern's_standard_deviation_mT": {"whole": {"r²SCAN": 246.9, "LAK": 241.8, "HSE06": 263.1}, "without_the_nucleus_that_adds_most": {"r²SCAN": 56.0, "LAK": 48.9, "HSE06": 59.2}}, "run_times": ["r²SCAN single point with spin, and hyperfine couplings, in VASP (167 atoms): 1,609 s on 16 vCPUs (Intel Xeon).", "LAK single point with spin, and hyperfine couplings, in VASP (167 atoms): 2,242 s on 16 vCPUs (AMD EPYC).", "HSE06 single point with spin, and hyperfine couplings, in VASP (167 atoms): 4,059 s on 32 vCPUs (AMD EPYC)."]}